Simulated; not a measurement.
{"formula": "AgInS2", "space_group": "R-3m", "property": "surface energy and band edges", "of": {"face": "(1 0 -1 1)", "terminations": ["Ag, with S at 0.79 Å beneath it as cut", "S, with In at 0.83 Å beneath it as cut"]}, "method": {"name": "r²SCAN on a slab", "program": "dft"}, "notes": ["The cut breaks 12.2 Ag–S (2.78 Å) and 8.1 In–S (2.65 Å) bonds per nm², for the two new faces together.", "The slab's two sides differ, so its energy and stress are their means, and any pair of numbers is in the order of the terminations.", "The slab is bare and stoichiometric. A learned potential (PET-OMat) chose its cut.", "The remaining notes are on the crystal's structure and ground state.", "The measured crystal that matches it was made under high pressure, and may be only metastable at normal pressure.", "A real form can lie above another if it is made at high pressure or temperature. DFT can also misrank two forms, as r²SCAN puts rutile above anatase, and hcp Co above bcc.", "r²SCAN puts Cu's and Ag's filled d levels too high, so such a compound's gap is typically 0.6 to 1.1 eV too narrow, and can close."], "caution": "Some of these results are doubtful; see the notes after them.", "values": {"mean_surface_energy_J_per_m2": null, "ionisation_energy_eV": null, "electron_affinity_eV": null}, "structure": {"cell": {"a": 3.787, "c": 19.266}, "sites": [["Ag", "3a", 0, 0, 0], ["In", "3b", 0, 0, 0.5], ["S", "6c", 0, 0, 0.2442]], "relaxed_in": "r²SCAN", "starting_structure": "a calculated one from the Materials Project", "slab": {"atoms": 56, "thickness_A": 22.6, "surface_cell": {"a": 3.79, "b": 13.03, "gamma": 90.0}}}, "ground_state": {"method": "r²SCAN", "program": "dft", "energy_above_hull_meV_per_atom": 44, "magnetic_order": "none"}, "notes_on_the_results": {"notes": ["As cut, the slab seems to have an electric field inside, from a polar cut or from charge that passes between its sides, and it wasn't relaxed. Another termination of this face needn't have one. Such a field tilts a slab's levels, and makes its energy depend on its thickness. So its figures are unreliable, and none is given as a value.", "The remaining notes are on the crystal's structure and ground state.", "The crystal lies 44 meV per atom above another structure of this formula, a measured one (COD 1509402) in space group I-42d."], "on_the_method": {"known_error": "None applies, since it gives no value."}}, "run_times": {"this_property": ["The learned potential PET-OMat, first guess at the structure, which DFT may not use (4 atoms): 12 s on 4 vCPUs (AMD EPYC).", "The learned potential PET-OMat, screening and relaxations of candidate slabs, 3 runs (at most 128 atoms): from 82 s (1 face) to 4.8 min (13 faces) on 16 vCPUs (AMD EPYC), summing to 7.8 min.", "r²SCAN relaxation in a fixed cell, 6 runs (cell with vacuum): from 20 s (32 atoms, 18 k-points, 5 steps) to 79 s (40 atoms, 12 k-points, 13 steps) on 16 vCPUs, summing to 4.5 min.", "r²SCAN single point, 10 runs: from 14 s (40 atoms, 9 k-points, cell with vacuum) to 2.3 min (56 atoms, 75 k-points, cell with vacuum) on 16 vCPUs (AMD EPYC), summing to 6.4 min.", "r²SCAN single point, 6 runs: from 9 s (4 atoms, 416 k-points) to 19 s (8 atoms, 264 k-points) on 4 vCPUs (AMD EPYC), summing to 86 s.", "r²SCAN single point with band energies, 3 runs (cell with vacuum): from 36 s (32 atoms, 32 k-points, bands at 26 k-points) to 68 s (56 atoms, 20 k-points, bands at 20 k-points) on 16 vCPUs (AMD EPYC), summing to 2.4 min.", "r²SCAN single point with band energies, 2 runs (4 atoms, bands at 1 k-point): 5 s (196 k-points) and 5 s (256 k-points) on 4 vCPUs (AMD EPYC).", "HSE06 single point with band energies (4 atoms, 196 k-points, bands at 2 k-points): 13 s on 16 vCPUs (AMD EPYC).", "HSE06 single point, 4 runs: from 14 s (4 atoms, 196 k-points) to 24 min (40 atoms, 9 k-points, cell with vacuum) on 16 vCPUs (AMD EPYC), summing to 39 min.", "Together these used 16 vCPU-hours.", "These runs were for 4 cuts of its faces together."]}}